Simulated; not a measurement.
{"film": "amorphous In₂O₃", "guest": "Mg", "charge": "+2", "method": "Plane-wave PAW DFT in our DFT code, at Γ, in fixed periodic cells with one added atom of the guest. Many starts were proposed by a learned potential, and r²SCAN found every structure here, with a cutoff of 330 eV, coarse grids and a held total spin. Energies are single points at those structures, with a free spin and the program's search for lower electronic states, in r²SCAN, r²SCAN+rVV10 and PBEsol at 570 eV, and in HSE06 and DD-PBE0 at 510 eV. (The cutoffs are smooth, and the program's warnings quote their upper ends, 10% higher.) Another method may prefer another site, spin or path than r²SCAN's. DD-PBE0 is PBE0 with 1/ε∞ of exact exchange, here 0.23. A full shell with a wide gap was tested for a magnetic state only in r²SCAN. There is no spin–orbit coupling, and no thermal or zero-point term. A cell's highest filled and lowest empty Kohn–Sham levels are given where they lie at the guest, shifted for its images, which can put them outside the gap.", "cells": "The film is modelled by 6 periodic cells, with no surface, which were chosen from 8 for a low energy and a wide gap. First the learned potential PET-MAD-S 1.6 quenched them from the melt at a median rate of about 60 K/ps, with springs to keep hot anions from pairing. r²SCAN, in an earlier build of our DFT code, then aged each by keeping whichever of over 100 local disturbances lowered it, and r²SCAN+rVV10 relaxed it to zero stress. This record uses 2 of them.", "check_against_measurements": "This film and charge haven't been checked. In the method's main check, which it missed, singly charged ions' barriers in SiO₂ and As₂Se₃ were about a quarter too low. Six looser comparisons were from 56% too low to 31% too high, and four disputed or doubtful measurements were missed by factors of 2 to 9.", "known_errors": "Cells' barriers scatter by a median 21% of their mean. A missed chain leaves a barrier too high, and a missed site too low. Searched twice as hard from another seed, 11 barriers under 2.8 eV moved by a mean of 7% (37% at worst). Higher ones are usually too high: 11 moved by a mean of 12% (39% at worst), mostly downwards. The RPA, at r²SCAN's structures, differed from 113 full shells' barriers by a mean of 4%, and VASP's r²SCAN from 14 barriers by 1%. In cells four times as large, 9 barriers at charge +1 moved by a mean of 1.4%, and 3 other saddles weren't found again. Real films have rarer and deeper traps, and other defects, than a few small cells do.", "film_alone": {"atoms_in_a_cell": {"In": 42, "O": 63}, "density_g_per_cm3": 7.13, "r²SCAN_permittivity_at_Γ_as_a_median_of_three_cells": {"static": 15.25, "optical": 4.4}, "gap_at_Γ_eV": {"r²SCAN": 1.14, "r²SCAN+rVV10": 1.1, "PBEsol": 0.56, "HSE06": 2.1, "DD-PBE0": 2.64}}, "definitions": "A cell's barrier is the highest top on the lowest chain of hops found that takes the guest from its lowest site to a site at least 10 Å away, and counts from the lowest site. The search, in r²SCAN, pulled the guest from the low sites in many directions, ran elastic bands between some of them, converged the saddles that mattered, and relaxed to both sides of each. The other methods were run only at the first site and r²SCAN's one or two highest tops, so they can miss their own highest. It's that atom's own barrier, with no field and no other defect. The charge is the whole cell's, and the barrier has no correction for its images. The film's strain energy is that of its atoms as they stand, with the guest taken away, over the untouched film. Its lasting change compares the last site with the first, each emptied and relaxed. Two of the film's atoms count as bonded up to 0.33 Å over their covalent radii's sum, unless both are Si, Ge, B or P and they share two or more N, O or C neighbours. A bond is listed as broken or made only if their distance also changes by over 0.5 Å, and a metal's contacts with metals, Si or Ge aren't listed.", "this_charge's_mean_energy_over_the_stablest_at_mid-gap_eV": {"r²SCAN": 0.0, "HSE06": 0.0}, "mean_barrier_eV": {"r²SCAN": 2.04, "r²SCAN+rVV10": 2.04, "PBEsol": 1.84, "HSE06": 2.01, "DD-PBE0": 2.0}, "methods_spread_percent_of_r²SCAN's": 10, "methods_agree_on_the_cells'_order": true, "rates": {"about": "log₁₀ of the rate a second of such a move, from each method's mean barrier, with an assumed prefactor of 10¹³ a second, no field, and the film and the charge unchanged. An error of 0.2 eV is 1.5 powers of ten at 400 °C.", "100 °C": {"r²SCAN": -14.6, "r²SCAN+rVV10": -14.6, "PBEsol": -11.9, "HSE06": -14.1, "DD-PBE0": -14.0, "r²SCAN's_slowest_and_fastest_cells": [-19.2, -9.8]}, "400 °C": {"r²SCAN": -2.3, "r²SCAN+rVV10": -2.3, "PBEsol": -0.8, "HSE06": -2.0, "DD-PBE0": -2.0, "r²SCAN's_slowest_and_fastest_cells": [-4.8, 0.3]}}, "by_cell": {"cell 1": {"search": "201 pulls and 13 bands met 81 sites and 15 converged saddles, in 6,127 force calls, of which the last 3,845 gained little or nothing.", "barrier_eV": {"r²SCAN": 1.69, "r²SCAN+rVV10": 1.7, "PBEsol": 1.48, "HSE06": 1.59, "DD-PBE0": 1.59}, "r²SCAN": {"lowest_site": {"film's_bonds_changed": {"broken": {"In–O": 11}, "made": {"In–O": 7}}, "neighbours_Å": "O 1.95, O 1.97, O 2.04, O 2.05, O 2.12", "guest's_Bader_charge_e": 1.74, "cell's_moment_μB": 0, "film's_strain_energy_eV": 4.09, "atoms_within_3.6_Å_of_the_guest_xyz": "O 1.62 -0.80 0.72; O -0.15 0.64 -1.86; O 0.79 1.82 0.46; O -1.84 0.73 0.51; O -0.64 -2.01 -0.22; In -2.55 -1.29 0.19; In 0.66 -2.46 1.57; O -0.95 -1.28 2.59; In 2.34 1.01 1.65; In -2.12 1.37 -1.75; In -0.85 2.90 0.96; In 1.09 2.50 -1.64; In 3.10 -0.81 -0.75; O 2.03 -1.67 -2.32; O -1.02 3.25 -1.10; In 0.74 -0.31 -3.49"}, "highest_top": {"distance_from_the_lowest_site_Å": 6.5, "film's_bonds_changed_since_then": {"broken": {"In–O": 13}, "made": {"In–O": 14}}, "neighbours_Å": "O 1.98, O 1.98, O 2.00, O 2.02, O 2.60", "guest's_Bader_charge_e": 1.74, "cell's_moment_μB": 0, "film's_strain_energy_eV": 3.99, "atoms_within_3.6_Å_of_the_guest_xyz": "O 1.46 1.27 -0.43; O 1.28 -1.45 -0.44; O -0.73 1.13 1.48; O -1.58 -1.19 -0.41; O -0.86 0.46 -2.41; In 0.25 -1.36 -2.30; In -2.38 -0.27 1.38; In 0.21 2.74 0.56; O -0.54 -1.66 2.32; In 2.91 0.38 0.89; In 0.70 -2.97 1.03; In -2.79 0.02 -1.95; O -1.25 3.01 -0.99"}, "hops": [{"top_eV": 1.34, "neighbours_at_the_top_Å": "O 2.00, O 2.05, O 2.09, O 2.10", "next_site_eV": 0.45, "neighbours_there_Å": "O 1.96, O 2.00, O 2.00, O 2.11", "guest_moves_Å": 3.9, "film's_largest_move_Å": 2.2, "lesser_sites_passed": 3}, {"top_eV": 0.87, "neighbours_at_the_top_Å": "O 1.83, O 1.84, O 1.93", "next_site_eV": 0.26, "neighbours_there_Å": "O 1.92, O 1.94, O 1.94, O 2.09, O 2.27, In 2.57", "guest_moves_Å": 2.5, "film's_largest_move_Å": 1.4, "lesser_sites_passed": 1}, {"top_eV": 1.69, "neighbours_at_the_top_Å": "O 1.98, O 1.98, O 2.00, O 2.02, O 2.60", "next_site_eV": 0.47, "neighbours_there_Å": "O 1.97, O 2.01, O 2.08, O 2.12, O 2.12, O 2.63", "guest_moves_Å": 3.0, "film's_largest_move_Å": 1.2, "lesser_sites_passed": 1}, {"top_eV": 1.1, "neighbours_at_the_top_Å": "O 1.92, O 1.94, O 1.97, O 2.36, O 2.50", "next_site_eV": 0.71, "neighbours_there_Å": "O 1.89, O 1.96, O 1.98, O 2.10, O 2.39, In 2.69", "guest_moves_Å": 1.5, "film's_largest_move_Å": 0.8}, {"top_eV": 1.28, "neighbours_at_the_top_Å": "O 1.87, O 1.92, O 1.96, O 2.02, In 2.63", "next_site_eV": 0.38, "neighbours_there_Å": "O 1.96, O 1.99, O 2.04, O 2.05, O 2.08", "guest_moves_Å": 1.3, "film's_largest_move_Å": 1.6}, {"top_eV": 1.41, "neighbours_at_the_top_Å": "O 1.86, O 1.88, O 1.94, O 2.40, In 3.11", "next_site_eV": 0.0, "neighbours_there_Å": "O 1.95, O 1.97, O 2.04, O 2.05, O 2.12", "guest_moves_Å": 2.9, "film's_largest_move_Å": 2.3, "lesser_sites_passed": 2}], "film's_bonds_changed_at_the_end": "none", "lasting_change_in_the_film_eV": 0.0}}, "cell 2": {"search": "4 paths that a learned potential proposed, 205 pulls and 13 bands met 120 sites and 15 converged saddles, in 7,496 force calls, of which the last 3,802 gained little or nothing.", "barrier_eV": {"r²SCAN": 2.38, "r²SCAN+rVV10": 2.38, "PBEsol": 2.19, "HSE06": 2.43, "DD-PBE0": 2.42}, "r²SCAN": {"lowest_site": {"film's_bonds_changed": {"broken": {"In–O": 1}}, "neighbours_Å": "O 1.97, O 1.98, O 2.04, O 2.07, O 2.22", "guest's_Bader_charge_e": 1.74, "cell's_moment_μB": 0, "film's_strain_energy_eV": 2.65, "atoms_within_3.6_Å_of_the_guest_xyz": "O 1.67 0.80 0.66; O -1.44 0.79 1.10; O 0.10 -1.09 -1.72; O 0.12 -1.80 1.03; O -0.30 1.63 -1.48; In -1.97 -1.15 1.71; In 1.47 2.45 -0.67; In -2.18 2.01 -0.56; O -2.53 -1.73 -0.32; In 1.10 -2.78 -0.83; In 0.46 0.54 -3.16; In 1.99 -1.54 2.09; In -1.95 -1.36 -2.36; O 2.73 -1.95 0.14; O 2.36 1.20 -2.17; In 3.37 -0.31 -0.99; O -3.08 0.37 -1.81"}, "highest_top": {"distance_from_the_lowest_site_Å": 5.6, "film's_bonds_changed_since_then": {"broken": {"In–O": 3}, "made": {"In–O": 3}}, "neighbours_Å": "O 1.88, O 1.90, O 2.11, O 2.15, O 2.19, In 2.60", "guest's_Bader_charge_e": 1.73, "cell's_moment_μB": 0, "film's_strain_energy_eV": 3.59, "atoms_within_3.6_Å_of_the_guest_xyz": "O 0.19 -1.84 0.36; O 0.80 1.71 -0.14; O -2.02 0.03 0.59; O -0.47 -0.34 -2.07; O 0.01 0.46 2.14; In -1.25 2.05 0.98; In -1.49 -1.96 -1.11; In 1.46 -1.43 2.09; In 0.23 2.11 -2.21; O 2.13 0.64 -2.18; In -1.74 -0.85 2.51; In 1.52 -1.31 -2.51; O 3.05 -0.28 1.13; O -1.61 2.70 -1.05; In 3.05 1.33 -0.36"}, "hops": [{"top_eV": 1.84, "top_is": "the highest point of a pull or a band, as no saddle converged", "neighbours_at_the_top_Å": "O 1.90, O 1.93, O 2.25, O 2.29, O 2.41, O 2.64", "next_site_eV": 0.87, "neighbours_there_Å": "O 1.90, O 1.95, O 1.99, O 2.13, In 3.09", "guest_moves_Å": 2.3, "film's_largest_move_Å": 0.5, "lesser_sites_passed": 2}, {"top_eV": 2.36, "neighbours_at_the_top_Å": "O 1.94, O 1.98, O 2.01, O 2.21, O 2.28, In 2.81", "next_site_eV": 0.44, "neighbours_there_Å": "O 1.97, O 1.97, O 2.09, O 2.10, O 2.43, O 2.50", "guest_moves_Å": 3.0, "film's_largest_move_Å": 2.6, "lesser_sites_passed": 2}, {"top_eV": 1.86, "neighbours_at_the_top_Å": "O 1.88, O 1.93, O 2.02, O 2.03, O 2.63", "next_site_eV": 1.17, "neighbours_there_Å": "O 1.89, O 1.94, O 1.95, O 2.00", "guest_moves_Å": 2.6, "film's_largest_move_Å": 2.2, "lesser_sites_passed": 3}, {"top_eV": 2.38, "neighbours_at_the_top_Å": "O 1.88, O 1.90, O 2.11, O 2.15, O 2.19, In 2.60", "next_site_eV": 0.76, "neighbours_there_Å": "O 1.99, O 2.04, O 2.13, O 2.13, O 2.17", "guest_moves_Å": 3.0, "film's_largest_move_Å": 2.7, "lesser_sites_passed": 3}, {"top_eV": 1.88, "neighbours_at_the_top_Å": "O 1.92, O 1.97, O 2.00, O 2.08, O 2.44", "next_site_eV": 0.69, "neighbours_there_Å": "O 1.97, O 1.98, O 2.05, O 2.08, O 2.12", "guest_moves_Å": 1.8, "film's_largest_move_Å": 2.5, "lesser_sites_passed": 1}, {"top_eV": 0.98, "neighbours_at_the_top_Å": "O 1.91, O 1.96, O 2.08, O 2.26, O 2.52, O 2.60", "next_site_eV": 0.86, "neighbours_there_Å": "O 1.91, O 1.98, O 1.99, O 2.10, O 2.46, In 2.70", "guest_moves_Å": 1.6, "film's_largest_move_Å": 0.7, "lesser_sites_passed": 1}], "film's_bonds_changed_at_the_end": {"broken": {"In–O": 4}, "made": {"In–O": 6}}, "lasting_change_in_the_film_eV": 0.24}}}, "run_times": ["further relaxations at one charge, in r²SCAN at the searches' cutoff, in our DFT code, 2 runs (106 atoms): 3,276 to 3,286 s each on 8 vCPUs (Intel Xeon).", "a stretch of the search for hops, in r²SCAN at the searches' cutoff, in our DFT code, 5 runs (106 atoms): 973 to 7,285 s each on 16 vCPUs (Intel Xeon, Intel Xeon 6975P-C).", "single points in r²SCAN, with the search for lower states, in our DFT code, 7 runs (105 to 106 atoms): 165 to 665 s each on 8 vCPUs (AMD EPYC, Intel Xeon).", "single points in r²SCAN, then r²SCAN+rVV10, then PBEsol, with the search for lower states, in our DFT code, 5 runs (106 atoms): 152 to 375 s each on 8 vCPUs (AMD EPYC, Intel Xeon).", "single points in HSE06, then DD-PBE0, with the search for lower states, in our DFT code, 5 runs (106 atoms): 27 to 30 s each on one H100.", "relaxations of the film with the guest taken out, in r²SCAN at the searches' cutoff, in our DFT code, 2 runs (105 atoms): 239 to 1,384 s each on 4 vCPUs (AMD EPYC, Intel Xeon).", "searches for saddles and their ends with a learned potential, and not DFT, 2 runs (106 atoms): 639 to 762 s each on one shared H100.", "saddles from proposed paths, in r²SCAN at the searches' cutoff, in our DFT code (106 atoms): 4,828 s on 8 vCPUs (Intel Xeon)."]}